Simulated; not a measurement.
{"formula": "Nb6MoIr", "space_group": "Amm2", "property": "Bader charges", "method": {"name": "r²SCAN, with Bader's analysis of the density", "program": "our DFT code", "known_error": "In our tests on over 100 crystals, our DFT code's and VASP's mean charges of an element differed by 0.01 e in the median, and by about 0.3 e at most, in perchlorates, where our DFT code's match a calculation with all the electrons."}, "notes": ["Sites are numbered by element in the order of the structure's list, and are given only where an element's atoms differ by 0.05 e or more.", "A Bader charge is not an oxidation state: in a salt it's usually smaller, and in an alloy it also counts how the atoms share the space.", "Our own script averages the atoms' charges, and gives any maximum of the density on a bond between two like atoms of a non-metal or metalloid to those atoms.", "Electrons between the atoms, as in an electride, count as an atom's unless the density has a maximum there.", "The values leave out spin–orbit coupling."], "values": {"mean_charges_e": {"Nb": 0.42, "Mo": -0.57, "Ir": -1.97}, "charges_of_unlike_sites_e": {"Nb1": 0.17, "Nb2": 0.14, "Nb3": 0.56, "Nb4": 0.56}, "mean_basin_volumes_Å3": {"Nb": 15.8, "Mo": 18.5, "Ir": 23.0}}, "structure": {"cell": {"a": 4.566, "b": 6.483, "c": 9.205}, "sites": [["Nb", "2a", 0, 0, 0], ["Nb", "2b", 0.5, 0, 0.2493], ["Nb", "4d", 0, 0.2497, 0.2501], ["Nb", "4e", 0.5, 0.2468, 0.4998], ["Mo", "2a", 0, 0, 0.5], ["Ir", "2b", 0.5, 0, 0.7504]], "relaxed_in": "r²SCAN", "starting_structure": "a calculated one from the Alexandria database"}, "ground_state": {"method": "r²SCAN", "program": "our DFT code", "energy_above_hull_meV_per_atom": 25, "magnetic_order": "none"}, "run_times": {"this_property": ["Our DFT code, r²SCAN single point with Bader charges (8 atoms, 672 k-points): 52 s on 4 vCPUs (AMD EPYC)."]}}